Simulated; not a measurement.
{"formula": "NaAuUSe3", "space_group": "Cmcm", "property": "Bader charges", "method": {"name": "r²SCAN+rVV10, with Bader's analysis of the density", "program": "our DFT code", "known_error": "In our tests on over 100 crystals, our DFT code's and VASP's mean charges of an element differed by 0.01 e in the median, and by about 0.3 e at most, in perchlorates, where our DFT code's match a calculation with all the electrons."}, "notes": ["Sites are numbered by element in the order of the structure's list, and are given only where an element's atoms differ by 0.05 e or more.", "A Bader charge is not an oxidation state: in a salt it's usually smaller, and in an alloy it also counts how the atoms share the space.", "Our own script averages the atoms' charges, and gives any maximum of the density on a bond between two like atoms of a non-metal or metalloid to those atoms.", "The values leave out spin–orbit coupling.", "The remaining notes are on the crystal's structure and ground state.", "A partly filled 5f shell has several states in r²SCAN, and a calculation can end in one that is up to 0.1 eV per atom above the lowest, with another gap and another ranking of the magnetic orders.", "The ground state's moments on uranium are the spins alone, without the orbital moments that spin–orbit coupling brings. The real moments on uranium, and their order, may be quite different, or they may vanish.", "r²SCAN puts the filled 5f levels of uranium too high and the empty ones too low, so the real gap may be much wider than r²SCAN's.", "With spin–orbit coupling a gap in r²SCAN+rVV10 is usually too narrow, so it needn't be nearer the real one than the gap without.", "r²SCAN+rVV10 can choose the wrong magnetic order, or give one to a crystal that really has none."], "caution": "The crystal's structure or ground state is in some doubt; see the notes after the results.", "values": {"mean_charges_e": {"Na": 0.88, "Au": -0.25, "U": 1.95, "Se": -0.86}, "charges_of_unlike_sites_e": {"Se1": -0.81, "Se2": -0.88}, "mean_basin_volumes_Å3": {"Na": 10.3, "Au": 23.4, "U": 20.2, "Se": 31.5}}, "structure": {"cell": {"a": 4.083, "b": 13.608, "c": 10.685}, "sites": [["Na", "4c", 0, 0.2386, 0.25], ["Au", "4c", 0, 0.5345, 0.25], ["U", "4a", 0, 0, 0], ["Se", "4c", 0, 0.9111, 0.25], ["Se", "8f", 0, 0.3578, 0.5544]], "relaxed_in": "r²SCAN+rVV10", "starting_structure": "a calculated one from the Open Quantum Materials Database"}, "ground_state": {"method": "r²SCAN+rVV10", "program": "our DFT code", "energy_above_hull_meV_per_atom": 43, "magnetic_order": "antiferromagnetic", "kind_of_order_is_decided_in_this_method": false}, "notes_on_the_results": {"notes": ["The remaining notes are on the crystal's structure and ground state.", "The magnetic order is undecided, since the lowest states are too close to rank with confidence.", "The gap depends on the order: in r²SCAN+rVV10 and on the same k-points, another state, with a net moment of 2.0 μB per formula unit, has a gap that is 0.06 eV narrower."]}, "run_times": {"this_property": ["Our DFT code, r²SCAN+rVV10 single point with Bader charges (24 atoms, 72 k-points, spin-polarised): 9.7 min on 16 vCPUs (Intel Xeon)."]}}